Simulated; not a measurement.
{"material": "amorphous B₄₉Si₄₀P₁₁ oxide", "nominal_atomic_percent": {"B": 17.44, "O": 64.41, "P": 3.91, "Si": 14.23}, "how_its_cells_were_made": "The learned potential PET-MAD-S 1.6 cooled 6 melts of about 103 atoms (starting temperature 3900 to 4500 K) at 110 to 120 K/ps, with its pressure corrected to DFT's, to 45% of their starting temperature, and then to 300 K in a few ps. VASP, in r²SCAN+rVV10 without spin, then relaxed each glass's atoms and volume at 0 K. Springs kept the hot anions from pairing. So fast a quench leaves more disorder than a real glass has, and the composition may really crystallise or unmix.", "cell": "Number 3 of 6. One cell's values scatter about the glass's.", "atoms_in_the_cell": {"B": 18, "O": 67, "P": 4, "Si": 15}, "structure": {"method": "A learned potential's quench, last relaxed in r²SCAN+rVV10 by our DFT code.", "cubic_cell_side_angstrom": 11.068, "positions_angstrom": {"B": [[6.64, 8.1, 6.14], [10.0, 0.65, 10.03], [3.97, 3.32, 4.39], [7.35, 0.63, 7.39], [10.15, 4.97, 4.5], [7.95, 6.94, 7.84], [10.37, 3.06, 9.85], [7.48, 0.12, 9.89], [3.57, 0.28, 1.23], [2.69, 2.0, 2.68], [0.79, 0.73, 6.59], [5.27, 5.28, 3.34], [9.58, 10.6, 6.88], [9.61, 8.65, 0.52], [3.3, 8.89, 1.03], [9.9, 8.3, 7.75], [0.27, 9.67, 9.08], [2.95, 5.24, 4.88]], "O": [[4.31, 5.76, 0.33], [7.25, 6.71, 9.01], [1.22, 7.88, 5.74], [3.82, 2.44, 3.32], [8.7, 8.15, 10.74], [4.11, 4.79, 3.94], [6.66, 6.83, 0.53], [1.53, 5.69, 7.79], [0.01, 8.52, 8.39], [3.5, 5.78, 6.03], [3.07, 1.05, 9.68], [0.46, 7.74, 3.31], [3.33, 7.77, 7.71], [2.11, 3.21, 8.47], [10.63, 6.18, 4.91], [1.57, 9.91, 9.47], [3.91, 10.21, 8.19], [6.69, 10.49, 10.8], [10.85, 10.89, 6.52], [10.3, 10.49, 9.37], [1.44, 2.3, 3.19], [6.36, 4.5, 3.43], [0.84, 1.79, 5.73], [5.76, 8.76, 6.96], [8.64, 0.51, 6.95], [10.92, 3.86, 4.56], [7.34, 7.04, 6.62], [10.81, 8.06, 0.77], [4.54, 8.35, 0.87], [8.6, 0.72, 10.29], [0.51, 10.1, 2.17], [6.83, 8.47, 4.82], [8.76, 5.49, 10.81], [4.09, 3.43, 10.21], [9.75, 3.27, 0.01], [4.0, 5.54, 8.69], [10.82, 4.17, 9.16], [2.29, 8.09, 1.49], [6.94, 0.22, 8.62], [1.8, 0.54, 7.47], [8.19, 4.07, 1.69], [9.2, 9.27, 7.06], [5.19, 6.47, 2.68], [1.96, 5.97, 4.16], [2.01, 5.06, 10.3], [9.3, 7.09, 7.93], [5.33, 10.58, 4.3], [3.62, 9.37, 5.66], [4.51, 2.3, 7.86], [9.3, 9.85, 1.2], [2.74, 1.32, 1.51], [7.36, 0.9, 1.83], [7.9, 10.84, 4.16], [4.91, 0.38, 1.42], [9.84, 0.72, 2.7], [4.93, 3.04, 5.36], [10.52, 1.82, 9.37], [8.83, 4.94, 4.15], [8.1, 2.46, 3.78], [2.54, 3.75, 5.05], [6.58, 9.53, 2.31], [10.79, 0.62, 0.36], [3.02, 10.19, 0.76], [2.86, 10.75, 3.73], [6.46, 1.2, 6.52], [10.49, 5.15, 1.62], [3.9, 0.75, 5.81]], "P": [[3.85, 10.64, 4.8], [9.42, 4.56, 0.82], [10.41, 10.91, 1.57], [0.87, 7.0, 4.64]], "Si": [[3.64, 4.99, 10.18], [0.8, 8.47, 1.93], [6.37, 10.8, 1.27], [1.14, 2.91, 4.64], [2.56, 10.92, 8.72], [3.06, 6.2, 7.52], [4.99, 1.83, 6.41], [4.18, 9.0, 7.16], [3.45, 2.49, 9.06], [7.87, 3.99, 3.29], [1.29, 4.55, 8.92], [6.68, 9.78, 3.91], [5.17, 6.87, 1.1], [7.84, 6.8, 10.52], [8.26, 0.99, 3.15]]}}, "density": {"method": "The volume that VASP's r²SCAN+rVV10 gave after the learned potential's quench.", "known_error": "It was 4% from the measured density (root mean square) in 45 oxide glasses and dense films.", "g_per_cm3": 2.22}, "thermal_conductivity": {"method": "Calculated by the harmonic theory of Allen and Feldman, in r²SCAN+rVV10 without spin, by our plane-wave PAW DFT code. That relaxed the cell's atoms again at its volume, to 0.003 eV/Å, and found its force constants by perturbation theory, at 500 eV and Γ. They were interpolated to 4×4×4 wavevectors, with the long-ranged forces of the Born charges. A mode's diffusivity sums its couplings to the others by the heat flux, and we gave that sum's delta function a Gaussian's standard deviation of 1.7 meV, which is four spacings of the lower half of the modes. The modes have Bose–Einstein statistics, and the structure is frozen at every temperature. Anharmonicity, the long free paths of sound waves, any electrons' heat and a film's interfaces are left out.", "known_error": "It usually reads low, and it failed its check on films. For about 55 bulk oxide glasses at room temperature, it gave a median 0.8 of the measured value, and 0.65 to 1.1 for eight in ten. About a quarter of those were measured as diffusivities, which we multiplied by our own heat capacities. For 19 oxide and nitride films the median was 0.8 too, but that range was 0.5 to 1.6, and it predicted the changes between one laboratory's films no better than assuming none. In–Zn and In–Ga–Zn oxides read 0.45 to 0.75, and no oxide of Hf or Zr could be checked. Other temperatures are nearly unchecked, and the cold values can be much lower still, as Si₃N₄'s was at 100 K.", "at_300_k_w_per_m_k": 0.682, "along_x_y_and_z_at_300_k_w_per_m_k": [0.701, 0.748, 0.597], "by_temperature_w_per_m_k": {"100 K": 0.326, "150 K": 0.45, "200 K": 0.545, "250 K": 0.621, "300 K": 0.682, "400 K": 0.774, "500 K": 0.839, "600 K": 0.884}}, "dielectric_response": {"method": "Perturbation theory in r²SCAN+rVV10 by our DFT code, on a shifted 2×2×2 mesh, with the ions' part from the harmonic modes at Γ. One soft mode can dominate that part in a cell.", "known_error": "These weren't themselves checked against measurements. In 356 oxide cells both constants were a median 2% above those of a method in VASP, whose static constant erred by about 25% against measured oxides. That one was 1.6 to 1.8 times too high for five of nine films with much La or Zr, and only 0.4 to 0.6 of the four highest measured constants, those of Nb₂O₅, SrTa₂O₆, LaLuO₃ and a bismuth borate.", "electronic_dielectric_constant": 2.23, "static_dielectric_constant": 3.94, "mean_born_charges_e": {"B": 2.34, "O": -1.56, "P": 3.44, "Si": 3.26}}, "run_times": ["r²SCAN+rVV10 relaxation, perturbation theory with a field and Allen–Feldman sums in our DFT code (104 atoms): 427 s on 16 vCPUs (AMD EPYC)."]}